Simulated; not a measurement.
{"formula": "Lu2GeO5", "space_group": "C2/c", "property": "lattice thermal conductivity", "of": {"temperature_K": 600}, "method": {"name": "the phonons' Boltzmann equation with three-phonon, four-phonon and isotope scattering, and wave-like tunnelling between branches, on forces from r²SCAN", "program": "The DFT code, phono3py 4.13 and FourPhonon 1.3, with our own scripts for the force constants", "known_error": "In our test of r²SCAN near 300 K on 7 crystals with such strongly damped phonons, it was typically a factor of 1.4 from the measured value, and mostly too low."}, "notes": ["The crystal is taken as perfectly ordered, and any mixing of its elements on one kind of site, as in a solid solution, would usually lower the conductivity, and greatly if their masses differ widely.", "The conductivity is a mean over directions, for the perfect lattice as it is at 0 K, whether or not that survives to this temperature.", "The force constants were fitted to the forces in 70 randomly displaced supercells, with Born charges found by perturbation theory with r²SCAN.", "The strongest bonds set the cubic forces' share, which says little of a loosely held atom.", "The carriers' medians are weighted by the heat that each mode carries, and that of the free path needn't be the product of the other two. These medians follow whichever modes still carry the heat, so more scattering can raise them.", "Branches are counted from the lowest at each wavevector.", "The phonons' mesh has 210 wavevectors, and a listed mode's share of the heat is that of all its equivalent wavevectors together. The modes nearest Γ also stand for the longer waves that the mesh misses, so their shares, and those of the lowest frequencies, depend on the mesh. The four-phonon rates are sampled at random, so the lifetime and share of a mode that is scattered mostly that way can be far off.", "Tunnelling between branches is in the conductivity, and is left out of the shares of the heat and of the medians.", "An element's sites are numbered in the order in which the structure lists them.", "Wavevectors q are in the reciprocal axes of the conventional cell.", "The remaining notes are on the crystal's structure and ground state.", "The gap in r²SCAN is typically 20 to 30% too narrow, by our tests."], "caution": "Some of these results are doubtful; see the notes after them.", "structure": {"cell": {"a": 14.686, "b": 6.734, "c": 10.281, "beta": 121.82}, "sites": [["Lu", "8f", 0.0361, 0.2416, 0.4676], ["Lu", "8f", 0.137, 0.1271, 0.8389], ["Ge", "8f", 0.1857, 0.4035, 0.3081], ["O", "8f", 0.0166, 0.0987, 0.8973], ["O", "8f", 0.0834, 0.4889, 0.1299], ["O", "8f", 0.118, 0.2001, 0.3286], ["O", "8f", 0.1946, 0.1577, 0.6775], ["O", "8f", 0.2054, 0.4227, 0.9459]], "relaxed_in": "r²SCAN", "starting_structure": "a calculated one from the Materials Project"}, "values": {"conductivity_W_per_m_K": 1.6, "conductivity_by_axis_W_per_m_K": {"a": 1.7, "b": 1.6, "c": 1.5}, "principal_conductivities_W_per_m_K": [1.4, 1.6, 1.7], "isotopically_pure_conductivity_W_per_m_K": 1.6, "conductivity_in_100_nm_grains_W_per_m_K": 1.4, "conductivity_by_axis_within_one_100_nm_grain_W_per_m_K": {"a": 1.5, "b": 1.4, "c": 1.3}, "frequency_below_which_heat_is_carried_in_100_nm_grains_cm-1": {"50%": 50, "90%": 311}, "percent_of_heat_by_the_lowest_three_branches_in_100_nm_grains": 61, "lattice_thermal_diffusivity_mm2_per_s": 0.55, "isochoric_heat_capacity_MJ_per_m3_K": 2.83, "heat_carriers": {"median_free_path_nm": 9.6, "median_speed_km_per_s": 2.3, "median_lifetime_ps": 3.9, "percent_of_heat_capacity_that_carries_half_the_heat": 0.59}, "frequency_below_which_heat_is_carried_cm-1": {"50%": 45, "90%": 232}, "percent_of_heat_by_frequency_cm-1": {"0 to 50": 57, "50 to 100": 23, "100 to 150": 6, "150 to 200": 3, "200 to 250": 1, "250 to 300": 1, "300 to 350": 2, "350 to 400": 1, "400 to 450": 1, "450 to 500": 1, "over 500": 4}, "percent_of_heat_by_branch": {"1": 24, "2": 31, "3": 12, "4": 4, "5": 2, "6": 2, "7 to 96": 26}, "modes_that_carry_the_most_heat": [{"branch": 1, "at": "q = (1/3, 0, 0)", "equivalent_wavevectors": 2, "frequency_cm-1": 25, "speed_km_per_s": 2.7, "lifetime_ps": 28, "percent_of_heat": 3.6}, {"branch": 2, "at": "q = (0, 0, 1/5)", "equivalent_wavevectors": 2, "frequency_cm-1": 22, "speed_km_per_s": 3.9, "lifetime_ps": 14, "percent_of_heat": 3.5}, {"branch": 2, "at": "q = (0, 1/7, 0)", "equivalent_wavevectors": 2, "frequency_cm-1": 21, "speed_km_per_s": 2.9, "lifetime_ps": 26, "percent_of_heat": 3.4}, {"branch": 2, "at": "q = (1/3, 0, −1/5)", "equivalent_wavevectors": 2, "frequency_cm-1": 20, "speed_km_per_s": 2.9, "lifetime_ps": 19, "percent_of_heat": 2.9}, {"branch": 2, "at": "q = (1/3, 1/7, −1/5)", "equivalent_wavevectors": 4, "frequency_cm-1": 32, "speed_km_per_s": 2.8, "lifetime_ps": 12, "percent_of_heat": 2.7}, {"branch": 2, "at": "q = (1/3, 1/7, 0)", "equivalent_wavevectors": 4, "frequency_cm-1": 34, "speed_km_per_s": 2.9, "lifetime_ps": 8.4, "percent_of_heat": 2.0}, {"branch": 3, "at": "q = (0, 1/7, 0)", "equivalent_wavevectors": 2, "frequency_cm-1": 34, "speed_km_per_s": 4.5, "lifetime_ps": 5.8, "percent_of_heat": 1.9}, {"branch": 1, "at": "q = (1/3, 0, −1/5)", "equivalent_wavevectors": 2, "frequency_cm-1": 18, "speed_km_per_s": 2.0, "lifetime_ps": 26, "percent_of_heat": 1.9}], "heat_capacity_weighted_anharmonic_linewidth_percent_of_frequency": 5.1, "cubic_forces_at_classical_thermal_displacements_percent_of_harmonic": 21, "four_phonon_percent_of_heat_carrying_phonons_scattering": 17, "tunnelling_percent_of_conductivity": 37}, "ground_state": {"method": "r²SCAN", "program": "dft", "energy_above_hull_meV_per_atom": 19, "magnetic_order": "none"}, "notes_on_the_results": {"notes": ["The direction of the lowest principal value lies 9° from the normal to a and b.", "The conductivity would be 14% higher without four-phonon scattering, and unchanged in the relaxation-time approximation.", "Our own correction for the longest sound waves, which phono3py's mesh samples poorly, gives 10% of the conductivity.", "The grains' walls are taken to scatter every phonon. The conductivity in grains includes 0.58 W/(m K) of tunnelling, which was calculated again with the walls' scattering added to the modes' widths. The values by axis within one grain include tunnelling.", "Tunnelling isn't calculated again for the mean values without four-phonon scattering and with one isotope of each element, but is held at 0.58 W/(m K).", "By the fitted force constants, the lowest optical mode at Γ is 57 cm⁻¹, with 74% of its kinetic energy on Lu (62% on Lu2 and 13% on Lu1) and 16% on O; and the lowest mode of the waves that double the cell, at q = (1, 0, 1/2), is 37 cm⁻¹, moving the atoms mostly along b, with 72% of its kinetic energy on Lu (48% on Lu2 and 24% on Lu1), 17% on O and 11% on Ge. Under 40 cm⁻¹ the fit can be off by tens of cm⁻¹, and can hide a weak instability. A mode can be low because its atoms are heavy, so these shares needn't show which atom is held most loosely.", "At 600 K its phonons are strongly damped. Heat then also shifts their frequencies, which is left out, and can change the value by a third or more.", "A separate calculation of its harmonic spectrum, by frozen waves, found no imaginary mode at its own wavevectors.", "The remaining notes are on the crystal's structure and ground state.", "Another structure of this formula, one from the Materials Project in space group P2_1/c, lies 6 meV per atom below the crystal."]}, "run_times": {"this_property": ["Drawing of randomly displaced supercells: 4 s on 4 vCPUs (AMD EPYC).", "r²SCAN single point, 41 runs: from 11 s (96 atoms, 2 k-points) to 64 s (160 atoms, 4 k-points) on 16 vCPUs, summing to 19 min.", "r²SCAN single point, 32 runs: from 32 s (96 atoms, 2 k-points) to 7.4 min (160 atoms, 2 k-points) on 4 vCPUs, summing to 56 min.", "r²SCAN single point (128 atoms, 4 k-points): 3 s on one H100 GPU.", "r²SCAN DFPT permittivity and Born charges with their ground state (32 atoms, 30 k-points, further k-points of its own for the field's response): 59 s on 16 vCPUs (Intel Xeon).", "phono3py and FourPhonon, phonon Boltzmann transport with three-phonon scattering and randomly sampled four-phonon processes, after a fit of force constants to given forces (32 atoms, 210 three-phonon q-points): 10 min on 16 vCPUs (Intel Xeon).", "Together these used 12 vCPU-hours and 3 s of an H100."]}}